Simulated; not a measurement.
{"formula": "Sr2Pd5As4", "space_group": "Fmmm", "property": "Bader charges", "method": {"name": "r²SCAN, with Bader's analysis of the density", "program": "our DFT code", "known_error": "In our tests on over 100 crystals, our DFT code's and VASP's mean charges of an element differed by 0.01 e in the median, and by about 0.3 e at most, in perchlorates, where our DFT code's match a calculation with all the electrons."}, "notes": ["Sites are numbered by element in the order of the structure's list, and are given only where an element's atoms differ by 0.05 e or more.", "A Bader charge is not an oxidation state: in a salt it's usually smaller, and in an alloy it also counts how the atoms share the space.", "Our own script averages the atoms' charges, and gives any maximum of the density on a bond between two like atoms of a non-metal or metalloid to those atoms.", "Electrons between the atoms, as in an electride, count as an atom's unless the density has a maximum there."], "structure": {"cell": {"a": 5.855, "b": 10.506, "c": 14.72}, "sites": [["Sr", "8i", 0, 0, 0.3595], ["Pd", "4a", 0, 0, 0], ["Pd", "8e", 0.25, 0.25, 0], ["Pd", "8f", 0.25, 0.25, 0.25], ["As", "16m", 0, 0.1594, 0.1251]], "relaxed_in": "r²SCAN", "starting_structure": "a calculated one from the Alexandria database"}, "values": {"mean_charges_e": {"Sr": 1.47, "Pd": -0.33, "As": -0.32}, "charges_of_unlike_sites_e": {"Pd1": -0.31, "Pd2": -0.29, "Pd3": -0.39}, "mean_basin_volumes_Å3": {"Sr": 20.0, "Pd": 20.5, "As": 21.0}}, "ground_state": {"method": "r²SCAN", "program": "our DFT code", "energy_above_hull_meV_per_atom": 106, "magnetic_order": "none"}, "run_times": {"this_property": ["Our DFT code, r²SCAN single point with Bader charges (11 atoms, 480 k-points): 16 s on 16 vCPUs (Intel Xeon)."]}}